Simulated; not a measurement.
{"formula": "HoSeF", "space_group": "Pnma", "property": "large polarons", "method": {"name": "r²SCAN, by Fröhlich's model and Feynman's solution of it, from the band masses, the Born charges and the vibrations at Γ", "program": "our DFT code", "known_error": "In our tests on six simple semiconductors and halides, the electrons' coupling lay within 20% of the value that follows from measurements in five (listed by Devreese, arXiv:cond-mat/0004497) and was half of it in CuCl (whose measured phonon we took from memory), and holes, edges of d or f bands and compounds of Pb, Bi or Po weren't tested; none of those tests used our PAW files with 4f in the core."}, "notes": ["Spin–orbit coupling is left out. Where an edge is made of the levels of Se, other than s levels, it can change that carrier's mass severalfold, and the other values change with the mass.", "With 4f held in the core, the band edges are those of the other electrons, and the real crystal may have a 4f level between them.", "Masses are in electron masses, at the polar phonons' energy from each band edge, and α is the Fröhlich coupling. The model leaves out short-range forces, which can trap a carrier whatever its α.", "Here k is in the reciprocal vectors of the cell that is given.", "The remaining notes are on the crystal's structure and ground state.", "Ho is calculated as trivalent, with its 4f electrons held in the core, so their moment and levels are left out. Its PAW file is pslibrary's, regenerated with an added f projector that was set by agreement with VASP.", "The gap in r²SCAN is usually too narrow, but the 4f levels that are left out, above all Pr's and Tb's, can really lie inside a wide gap, and make the real one narrower still."], "caution": "The crystal's structure or ground state is in some doubt; see the notes after the results.", "structure": {"cell": {"a": 9.878, "b": 4.067, "c": 6.273}, "sites": [["Ho", "4c", 0.0781, 0.25, 0.2326], ["Se", "4c", 0.3339, 0.25, 0.0343], ["F", "4c", 0.4673, 0.25, 0.5913]], "relaxed_in": "r²SCAN", "starting_structure": "a calculated one from the Materials Project"}, "values": {"electron_frohlich_coupling": 3.85, "electron_polaron_binding_meV": 136, "electron_polaron_mass_m_e": 4.9, "hole_frohlich_coupling": 2.5, "hole_polaron_binding_meV": 87, "hole_polaron_mass_m_e": 1.4, "mean_longitudinal_polar_phonon_meV": 33}, "ground_state": {"method": "r²SCAN", "program": "our DFT code", "energy_above_hull_meV_per_atom": 0, "magnetic_order_without_4f_moments": "none"}, "notes_on_the_results": {"notes": ["ε∞ is 4.75 and ε₀ is 12.5, and 1/ε∞ − 1/ε₀, as a mean over directions, is 0.131. The longitudinal polar modes that screen most lie between 21 and 48 meV.", "Electrons, at the zone-boundary point k = (0, 0.5, 0.5): the conductivity mass is 1.4, and α uses ⟨√m⟩² = 2.0, over 2 bands. Summed over the polar modes, α is 3.85, and with a mean phonon of 33 meV the length √(ħ/2mω) is 7.6 Å. The polaron is bound by 136 meV, and its mass is 4.9. With the band's anisotropy, the coupling adds to the polaron's mass, to first order, as α = 5.33 would in a round band. The bands' mixing, which is left out, would make the polaron heavier. By direction and band, the masses run from about 0.58 to 17 or more, so one mass stands for them only roughly.", "Holes, at Γ: the conductivity mass is 0.74, and α uses ⟨√m⟩² = 0.87. Summed over the polar modes, α is 2.50, and with a mean phonon of 34 meV the length √(ħ/2mω) is 11.4 Å. The polaron is bound by 86.9 meV, and its mass is 1.4. With the band's anisotropy, the coupling adds to the polaron's mass, to first order, as α = 3.26 would in a round band. By direction and band, the masses run from about 0.31 to 3.0 or more, so one mass stands for them only roughly.", "Each band within 0.12 eV of an edge is calculated out to 0.4 Å⁻¹ from it, and interpolated smoothly between the calculated directions. The conductivity mass is from the carriers' mean squared speed in those bands, by Boltzmann's weights. Their kT is set to two fifths of the phonons' energy, so that a parabolic band's current would be carried at that energy.", "For the coupling and the range of masses, a band is taken as a parabola in each direction, which understates α and the polaron's mass where it flattens further out. Where it doesn't reach the phonons' energy, the parabola is fitted where it comes nearest to that, and is rough. In the coupling, a split-off band counts by its Boltzmann factor at 300 K, or is left out if it's over 0.04 eV away and flat in some direction. A polaron's mass is the conductivity mass times the factor that Feynman's whole solution gives for the ellipsoid that best fits its band.", "The remaining notes are on the crystal's structure and ground state.", "Learned potentials relaxed some other structures of this formula and put them higher, and DFT didn't calculate them, so one may still be lower."]}, "run_times": {"this_property": ["Our DFT code, r²SCAN DFPT Γ-point phonons, permittivity and Born charges with their ground state (12 atoms, 36 k-points, 384-point k-mesh for the field's response in a reduced basis): 4.5 min on 16 vCPUs (Intel Xeon).", "Our DFT code, r²SCAN single point with band energies, 2 runs (12 atoms, 36 k-points, bands at 56 k-points): 16 s each on 4 vCPUs (Intel Xeon).", "Our DFT code, r²SCAN single point with band energies (12 atoms, 36 k-points, bands at 169 k-points): 14 s on 16 vCPUs (Intel Xeon).", "Together these used 78 vCPU-minutes."]}}